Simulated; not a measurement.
{"material": "amorphous Nb₂O₅", "defect": "interstitial Na", "method": "These results are calculated by density functional theory, in the hybrid HSE06 unless a key names another functional. The film is modelled by 6 periodic cells, with no surface, which were chosen from 8 for a low energy and a wide gap. First the learned potential PET-MAD-S 1.6 quenched them from the melt at about 60 K/ps, with springs to keep hot anions from pairing. r²SCAN then aged each by keeping whichever of over 100 local disturbances lowered it, and r²SCAN+rVV10 relaxed it to zero stress. Plain r²SCAN then relaxed its atoms once more. Each site is a random hollow of a cell. The film only relaxes about the defect, and isn't melted or annealed with it, so an impurity that was there during growth may be bonded otherwise. The search can move the defect by a bond or more, and to another place at each charge. Our plane-wave PAW DFT code relaxed each charge at fixed volume and spin, first in r²SCAN (500 eV) from distorted starts and from the neighbouring charges' structures, and then in HSE06 (450 eV) from the best of those, at Γ. Spin–orbit coupling and zero-point motion are left out. Charged cells have Kumagai and Oba's correction, and vertical levels that of Gake et al., both in our own code, with the film's dielectric constants from perturbation theory in r²SCAN, at Γ in one to three of its cells.", "known_error": "In our tests, mostly on vacancies, H and main-group guests in oxides and nitrides, a site's thermodynamic level in HSE06 moved by 0.05 eV in VASP at the same structures (root mean square), by 0.2 in a cell four times as large, and by 0.2 with 60% more starts, which moved a mean of six sites by 0.1. Most hardly moved, and a few by 1 eV or more. Those starts moved HSE06's vertical levels by 0.4 eV, and formation energies in both HSE06 and r²SCAN by 0.2, apart from two sites in Si₃N₄. Where we compared them, HSE06's gaps of such cells lay from about 1.5 eV under measured ones (SiO₂ and AlN) to about 1 over (Nb₂O₅), so whether a level near an edge is in a real film's gap isn't settled.", "check_against_measurements": "In HSE06, eleven vertical levels in amorphous oxides were 0.9 eV from measured absorption, photoemission and detrapping energies (root mean square), which misses our bar of 0.6, though an absorption also has the attraction that these leave out. The error in a change was 1.2 eV, against 2.1 for predicting none. HSE06's thermodynamic levels in two silicate glasses failed against redox potentials in melts: under 80% of pairs were in order, and changes were worse than predicting none. A melt compensates each charge and these cells don't, and the errors follow the defect's charge, by about 1 eV for each unit.", "warnings": ["Some of these results are doubtful; see the notes after them."], "definitions": "A level is the Fermi level at which two relaxed charges are equal in energy, whatever barrier lies between them. A vertical level keeps the atoms of its first charge, and has no attraction between electron and hole. Each method's edges are its own highest filled and lowest empty levels of the same cell with nothing added. They can be tail states, and they and the film's own traps can lie on the miscoordinated atoms that a fast quench leaves. U is the level at which a charge gains an electron less that at which it loses one. It is given only at sites where every carrier is on or beside the defect, and the spin on the Na changes in both steps with no bond between anions made or broken, so its mean needn't be the difference of the mean levels. A carrier counts as spread if under about half of it lies in a sphere of 15 atoms' volume. So small a cell can't hold a shallow, hydrogen-like state. A state with no unpaired electron is spin-restricted. Each method has its own state of each charge, which is the lowest that it found, except that one with a spread carrier has to be 0.7 eV lower to count, and one with a carrier trapped elsewhere 0.5 eV. Charges that weren't tried can be lower, as the film itself can trap further carriers. A bond is any contact within 0.45 Å of the covalent radii's sum that no third atom bridges at over 80°. Formation energies have the Fermi level at the method's own valence edge, and exchange atoms with bcc Na. They leave out what the glass itself gained, where undoing the defect shows a gain. If the Na held all the change, its formal valence would be the charge. An atom's spin or share is that in its Voronoi cell.", "charges_tried": ["+1", "0"], "site": "3 of 6", "place_angstrom": [0.8, 4.48, 7.3], "the_host_cells_atoms_by_number_of_bonds_in_r2scan": {"Nb": {"5": 15, "6": 15}, "O": {"1": 1, "2": 58, "3": 16}}, "structure_before_relaxing_made_from_the_r2scan_host": {"lattice_angstrom": [[11.75, 0.633, -0.668], [0.645, 11.845, -0.125], [-0.666, -0.126, 11.288]], "positions_angstrom": {"Nb1": [1.03, 0.92, 2.02], "Nb2": [6.25, 6.37, 5.54], "Nb3": [9.47, 6.59, 7.51], "Nb4": [0.09, 5.66, 10.86], "Nb5": [8.67, 11.7, 2.58], "Nb6": [3.38, 1.25, 7.48], "Nb7": [7.67, 9.99, 5.07], "Nb8": [6.0, 10.78, 8.37], "Nb9": [1.45, 8.86, 9.73], "Nb10": [4.15, 7.57, 7.63], "Nb11": [0.58, 3.43, 3.97], "Nb12": [4.41, 10.89, 3.3], "Nb13": [10.33, 3.9, 0.17], "Nb14": [7.87, 1.0, 9.8], "Nb15": [3.02, 8.23, 1.45], "Nb16": [5.35, 5.57, 0.38], "Nb17": [8.55, 8.78, 1.17], "Nb18": [7.04, 7.08, 9.2], "Nb19": [11.42, 10.81, 0.43], "Nb20": [7.35, 1.25, 6.17], "Nb21": [3.65, 2.7, 1.83], "Nb22": [4.13, 3.24, 5.2], "Nb23": [2.99, 4.23, 8.83], "Nb24": [11.64, 7.61, 2.38], "Nb25": [9.48, 4.25, 5.51], "Nb26": [8.15, 5.89, 2.36], "Nb27": [5.71, 0.15, 0.56], "Nb28": [2.42, 10.56, 6.39], "Nb29": [11.21, 9.23, 5.81], "Nb30": [0.96, 0.78, 9.57], "O31": [3.59, 1.39, 5.61], "O32": [8.13, 5.75, 6.13], "O33": [9.82, 11.8, 10.52], "O34": [11.18, 2.21, 0.68], "O35": [1.4, 8.02, 2.43], "O36": [2.39, 2.18, 9.06], "O37": [2.99, 0.69, 2.69], "O38": [10.12, 4.75, 7.2], "O39": [0.55, 10.19, 6.32], "O40": [8.37, 9.8, 3.23], "O41": [4.38, 6.92, 1.26], "O42": [5.96, 10.76, 4.26], "O43": [0.61, 1.54, 3.81], "O44": [8.98, 5.08, 0.81], "O45": [5.41, 10.92, 1.61], "O46": [3.13, 9.54, 0.25], "O47": [1.53, 0.48, 7.44], "O48": [7.92, 1.45, 7.94], "O49": [4.5, 1.59, 0.55], "O50": [10.93, 4.51, 10.37], "O51": [11.27, 4.06, 4.86], "O52": [7.1, 8.36, 5.47], "O53": [9.52, 9.92, 5.86], "O54": [7.16, 11.25, 6.5], "O55": [5.01, 0.95, 8.31], "O56": [6.58, 4.9, 1.52], "O57": [6.75, 6.25, 3.79], "O58": [10.7, 7.01, 9.0], "O59": [3.63, 3.28, 7.21], "O60": [3.09, 8.11, 9.21], "O61": [2.89, 8.8, 6.75], "O62": [5.62, 6.55, 10.44], "O63": [-0.64, 1.27, 9.3], "O64": [8.01, 10.63, 0.9], "O65": [1.81, 2.95, 2.11], "O66": [8.24, 7.96, 7.9], "O67": [11.47, 8.71, 4.04], "O68": [10.56, 7.38, 6.26], "O69": [1.22, 10.91, 1.94], "O70": [9.6, 7.29, 2.31], "O71": [5.97, 2.27, 5.8], "O72": [6.38, 1.14, 10.79], "O73": [8.73, 2.6, 5.62], "O74": [1.8, 1.0, 0.18], "O75": [5.57, 8.88, 8.31], "O76": [5.22, 10.97, 10.11], "O77": [4.25, 11.04, 7.22], "O78": [11.06, 4.28, 2.01], "O79": [1.36, 7.1, 11.11], "O80": [8.55, 2.7, 10.36], "O81": [10.53, 9.32, 1.21], "O82": [6.77, 1.03, 2.1], "O83": [4.68, 2.9, 3.36], "O84": [1.67, 10.66, 9.24], "O85": [4.66, 7.4, 5.75], "O86": [0.39, 8.4, 8.26], "O87": [2.94, 10.87, 4.67], "O88": [5.23, 4.76, 5.5], "O89": [3.89, 9.15, 2.89], "O90": [11.77, 6.78, 0.6], "O91": [7.25, 7.58, 1.66], "O92": [7.82, 8.21, 10.68], "O93": [10.33, 11.96, 1.94], "O94": [0.59, 5.56, 3.88], "O95": [3.26, 5.87, 7.88], "O96": [4.34, 4.32, 10.01], "O97": [5.9, 6.48, 7.7], "O98": [8.22, 5.74, 9.12], "O99": [8.58, 12.06, 4.48], "O100": [3.9, 4.32, 1.0], "O101": [2.45, 3.8, 4.68], "O102": [8.96, 4.92, 3.73], "O103": [1.45, 4.71, 9.76], "O104": [7.69, 11.03, 9.02], "O105": [-0.15, 9.23, 11.01], "Na106": [0.8, 4.48, 7.3]}}, "gap_in_hse06_ev": 4.45, "gap_in_r2scan_ev": 3.34, "levels": [{"charges": "+1/0", "above_valence_edge_in_hse06_ev": 4.08, "below_conduction_edge_in_hse06_ev": 0.36, "above_valence_edge_in_r2scan_ev": 3.25, "notes_on_hse06": ["Here a carrier lies mainly on the film's atoms beyond the defect's first neighbours at charge 0, in a trap that the film has anyway or that the defect made."]}], "states_in_hse06": [{"charge": "+1", "unpaired_electrons": 0, "lowest_of_the_charges_tried_at_fermi_levels": "below 4.08 eV", "formation_energy_in_r2scan_ev": -4.89, "correction_included_in_hse06_ev": 0.17, "bonds_of_the_added_Na": "O at 2.35, O at 2.36, O at 2.44, O at 2.72 Å", "unpaired_electrons_tried_in_either_method": [0], "starts": {"HSE06": 1, "r²SCAN": 6}, "largest_force_ev_per_angstrom": 0.028, "relaxed_positions_of_atoms_that_moved_over_0.15_angstrom": {"Na106": [2.56, 6.27, 5.19]}}, {"charge": "0", "unpaired_electrons": 1, "carriers": "some trapped elsewhere in the film", "lowest_of_the_charges_tried_at_fermi_levels": "above 4.08 eV", "formation_energy_in_r2scan_ev": -1.65, "bonds_of_the_added_Na": "O at 2.38, O at 2.38, O at 2.38, O at 2.63 Å", "atoms_with_most_spin": [{"atom": "Nb22", "spin": 0.58, "from_the_added_atom_angstrom": 3.4, "bonds": "O at 1.92, O at 1.96, O at 1.96, O at 1.99, O at 2.11, O at 2.13 Å"}], "unpaired_electrons_tried_in_either_method": [1], "starts": {"HSE06": 2, "r²SCAN": 14}, "largest_force_ev_per_angstrom": 0.015, "relaxed_positions_of_atoms_that_moved_over_0.15_angstrom": {"Na106": [2.55, 6.16, 5.27]}}], "notes_on_the_results": {"warnings": ["A later check found that this learned potential's quench tends to leave Nb₂O₅ too open. We haven't tested how that affects the defects."]}}